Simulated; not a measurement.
{"series": "Capture at the (+3/+2) level of Ge_Si in α-quartz SiO₂, alone and with a neighbouring defect", "what_changes": "the neighbour", "about": "These values are gathered from the members' own records, and the series may have further members that aren't given here. A pair of members is compared in the methods that have both. The methods disagree on it if two put it in opposite orders, each by more than any stated margin, and it's otherwise too close to tell if one is within that margin. Signs are counted likewise. A percentage is null where the mean size is within the margin. Agreement between methods doesn't show that they're right.", "quantities": [{"quantity": "the level above the valence band, in eV", "methods_and_checks": ["DFT, in supercells of 120 to 224 sites, with the screened hybrid HSE06, r²SCAN with 1/ε∞ of exact exchange (DD-r²SCAN), the middle-range hybrid HISS and plain r²SCAN. Each has its own band edges and its own curves, along the line between the two charges' minima. A small v is a vacancy. HSE06's levels passed their lab check, missing 55 measured ones, mostly in Si, Ge and GaN, by 0.13 eV on average (10% of the gap), while HISS's and r²SCAN's failed it. HSE06's differences within a host missed by 0.14 eV, nearly their own mean size, its only three in oxides were about 0.4 eV too shallow, and no gate oxide or silicon nitride was checked."], "members": [{"member": "C_O–Ge_Si", "note": "Its own record has further notes. In C_O–Ge_Si(+3), Ge has left its site. It's outside the gap in r²SCAN. The search for starts, in HSE06 or r²SCAN, met a state well under its own lowest C_O–Ge_Si(+3), at this charge or another, in which the host had rearranged further or another defect had formed. That state wasn't taken as a start.", "HSE06": 0.22, "DD-r²SCAN": 2.02, "HISS": 0.9, "r²SCAN": -0.58}, {"member": "Ge_Si–S_O", "note": "+2 is never the stable charge. Its own record has further notes. In Ge_Si–S_O(+3), Ge has left its site. In Ge_Si–S_O(+3), S has left its site. In Ge_Si–S_O(+2), Ge has left its site. In Ge_Si–S_O(+2), S has left its site. Its +3 is a form that was reached from a neighbouring charge, 0.31 eV (4% of the gap) under the search's, and other members may have such a form uncounted. The search for starts, in HSE06 or r²SCAN, met a state well under its own lowest Ge_Si–S_O(+2), at this charge or another, in which the host had rearranged further or another defect had formed. That state wasn't taken as a start.", "HSE06": 0.94, "HISS": 1.58}]}, {"quantity": "the mean of the two charges' relaxation energies, in eV", "methods_and_checks": ["DFT, in supercells of 120 to 224 sites, with the screened hybrid HSE06, r²SCAN with 1/ε∞ of exact exchange (DD-r²SCAN), the middle-range hybrid HISS and plain r²SCAN. Each has its own band edges and its own curves, along the line between the two charges' minima. A small v is a vacancy. These missed their lab check: 20 in HSE06, mostly in GaN, were too large by 0.17 eV on average (53% of their mean), as an offset and not a factor, though changes within a host were good to 28%."], "members": [{"member": "C_O–Ge_Si", "note": "Its own record has further notes. In C_O–Ge_Si(+3), Ge has left its site. HSE06's, HISS's and r²SCAN's rest on an extended curve.", "HSE06": 2.67, "DD-r²SCAN": 3.0, "HISS": 2.92}, {"member": "Ge_Si–S_O", "note": "+2 is never the stable charge. Its own record has further notes. In Ge_Si–S_O(+3), Ge has left its site. In Ge_Si–S_O(+3), S has left its site. In Ge_Si–S_O(+2), Ge has left its site. In Ge_Si–S_O(+2), S has left its site. Its +3 is a form that was reached from a neighbouring charge, 0.31 eV (4% of the gap) under the search's, and other members may have such a form uncounted. HSE06's, HISS's and r²SCAN's rest on an extended curve."}]}, {"quantity": "the classical barrier to capturing a hole, in eV, where the level is in the gap and the curves give one under 2.5", "methods_and_checks": ["DFT, in supercells of 120 to 224 sites, with the screened hybrid HSE06, r²SCAN with 1/ε∞ of exact exchange (DD-r²SCAN), the middle-range hybrid HISS and plain r²SCAN. Each has its own band edges and its own curves, along the line between the two charges' minima. A small v is a vacancy. These missed their lab check: half of 16 in HSE06 were 0.12 to 2.3 eV where the measured activation energy is under 0.09, so a high one doesn't show that the real capture is slow."], "members": [{"member": "C_O–Ge_Si", "note": "Its own record has further notes. In C_O–Ge_Si(+3), Ge has left its site."}, {"member": "Ge_Si–S_O", "note": "+2 is never the stable charge. Its own record has further notes. In Ge_Si–S_O(+3), Ge has left its site. In Ge_Si–S_O(+3), S has left its site. In Ge_Si–S_O(+2), Ge has left its site. In Ge_Si–S_O(+2), S has left its site. Its +3 is a form that was reached from a neighbouring charge, 0.31 eV (4% of the gap) under the search's, and other members may have such a form uncounted."}]}]}